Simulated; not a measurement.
{"title": "On fluorinated bixbyite In₂O₃(111), with 3.4 F per nm², one In atom takes 1 hfac in exchange for the surface's halide", "sort": "ligand exchange", "process": "A model of a step in thermal atomic layer etching. Materials and reagents are varied systematically, so this pair needn't be a known or workable etch.", "surface": "fluorinated bixbyite In₂O₃(111), with 3.4 F per nm². The reacting atom is one of the top In atoms, chosen for its bonds to F. It starts with 3 O and 3 F as neighbours, of which no F is terminal.", "notation": "Each energy is that of its equation's right side less the left, so it's negative where energy is released. What isn't in square brackets is a gas. hfac is hexafluoroacetylacetonate.", "series": [{"series": "On fluorides and fluorinated surfaces, a metal atom takes 1 hfac in exchange for the surface's halide", "what_changes": "the surface", "here": "fluorinated bixbyite In₂O₃(111), with 3.4 F per nm²"}, {"series": "On fluorinated bixbyite In₂O₃(111), with 3.4 F per nm², one In atom takes 1 of an anionic ligand in exchange for the surface's halide", "what_changes": "the ligand", "here": "hfac"}, {"series": "On fluorinated bixbyite In₂O₃(111), with 3.4 F per nm², one In atom takes one hfac after another", "what_changes": "their number", "here": 1}], "method": {"slab": "The slab was cut from the bulk crystal, with 3 trilayers, of which the lowest is held. Some of the top layer's O were each exchanged for two F, at places that were sought with the learned potential PET-MAD and ranked in r²SCAN+rVV10. Its back has the same ending, which is held too. For this record DFT relaxed all but the 43 held atoms of the slab's 126 (In₄₈O₆₆F₁₂), in a periodic cell of 14.32 by 14.32 Å at 120° (1.78 nm²) that is 27.5 Å high.", "dft": "Plane-wave PAW DFT in our DFT code, with a cutoff of 570 eV (around which the plane waves fade out), a 2×2 mesh of k-points shifted from Γ by 0.5 and 0.5 of a step, Gaussian smearing of 0.02 eV and a dipole correction. Each gas is one molecule in a box, at the same cutoff. Structures were converged on r²SCAN+rVV10's own forces, to 0.03 eV/Å unless a doubt says otherwise, by our optimiser, in which a learned potential only chooses the next point. Each energy is then a single point with a search for lower electronic states, magnetic ones included. The values in HSE06-D3(BJ), rev-vdW-DF2, RPBE and ωB97M-V are such single points on r²SCAN+rVV10's structures, and not those methods' own minima or saddles. RPBE has no dispersion term, so can put a state that dispersion binds, as it does a large adsorbed molecule, far too high.", "search": "Each changed surface was searched with the potential PET-MAD-S 1.6, learned from r²SCAN without spin, with D3(BJ) added, in 192 to 576 relaxations from random starts, short hot dynamics, ligands placed anew and hops of anions. Only forms in which every ligand is whole and bonded to the reacting atom, and no other metal atom has moved by over 1.6 Å, were counted. Those counts include a deeper search, from new starts and with more moves of anions, for the surface without its In atom and 3 F. The vacancy was also searched without the limit on moves, which gained 0.1 eV at most. More starts were then made from these states' forms and their relatives' (with other ligands, or more or fewer, on this slab or a like one), and most were first relaxed and ranked with a second learned potential. Such a start led DFT to the given form of [the surface with 1 hfac on its In atom and 1 F fewer]. This record's counts and times leave out that ranking, and the starts that weren't kept. Molecules' shapes and spins were searched with the learned potential OrbMol-v2. DFT relaxed the lowest one or few of each, and its own lowest is given. A lower form may exist."}, "known_errors": ["This sort missed our check against the temperatures at which chlorosilanes and TiCl₄ begin to etch fluoride powders, which tests only an order. Over 17 cases, the energy of an atom's whole removal from one flat face in r²SCAN+rVV10 put 28 of 38 like pairs (74%) in the measured order, where the mark was 75% and chance gives 50%. Those cases rest on seven slabs, and no other ligand or sort of surface was tested.", "A search with twice the effort and another seed led DFT to a form of one of the changed surfaces over 0.1 eV lower in 11 of 46 repeated cases (by up to 1.33 eV). Those repeats were made without any deeper search. On halides, slabs with 1.5 to 2.1 times the atoms changed 12 cases' energies by 0.076 eV on average (2.1% of their mean size), and by at most 0.22. VASP, on the same structures and where it found the same total moments, changed 26 cases' energies by 0.035 eV on average (1.3% of their mean size), and by at most 0.18. A finer k-mesh changed 24 cases' energies by 0.007 eV on average (0.2% of their mean size), and by at most 0.08.", "With two or more ligands on the atom, one search alone can miss a far lower form. ", "Molecules and crystals passed our check of the changes between like cases, against measured or tabulated enthalpies, which include the vibrations that these energies lack. r²SCAN+rVV10's mean errors, with their shares of the enthalpies' mean size, were 0.17 eV (5%) for 19 sublimations of halides, 0.10 eV (9%) for 13 gaseous dimers and adducts, 0.31 eV (33%) for 9 gas reactions that each exchange two to four F for Cl (half of it from InF₃ alone) and 0.33 eV (35%) for 4 reactions that form gaseous acetylacetonates. In the first two groups its values mostly lie above the enthalpies. On r²SCAN+rVV10's structures the four shares were 4, 8, 50 and 52% in HSE06-D3(BJ); 11, 10, 39 and 46% in rev-vdW-DF2; 43, 42, 41 and 53% in RPBE; 4, 5, 35 and 24% in ωB97M-V.", "Energies are electronic ones, extrapolated to no smearing, with no zero-point, thermal or entropy terms and no spin–orbit coupling. They hold for this slab and coverage, and the slab's size wasn't varied for this case.", "These are differences between minima. No barrier was calculated, nor any decomposition of the ligands, and each gas is the one written molecule, though some would condense or form larger ones."], "values": [{"quantity": "energy to take up the last ligand from its acid", "definition": "[the starting surface] + Hhfac → [the surface with 1 hfac on its In atom and 1 F fewer] + HF", "eV": {"r²SCAN+rVV10": -0.18, "HSE06-D3(BJ)": -0.18, "rev-vdW-DF2": 0.09, "RPBE": 1.08, "ωB97M-V": -0.23}, "agreement": "The 4 methods with dispersion disagree on the sign, and span 0.32 eV, or 178% of r²SCAN+rVV10's value. RPBE, without dispersion, has the opposite sign to r²SCAN+rVV10."}, {"quantity": "energy for the atom to leave with its ligands", "definition": "[the surface with 1 hfac on its In atom and 1 F fewer] → [the surface without its In atom and 3 F] + InF₂(hfac)", "eV": {"r²SCAN+rVV10": 6.02, "HSE06-D3(BJ)": 5.56, "rev-vdW-DF2": 4.8, "RPBE": 2.31, "ωB97M-V": 6.08}, "agreement": "The 4 methods with dispersion agree on the sign, and span 1.28 eV, or 21% of r²SCAN+rVV10's value. RPBE, without dispersion, has the same sign as r²SCAN+rVV10."}, {"quantity": "energy for the atom to leave as its plain halide", "definition": "[the starting surface] → [the surface without its In atom and 3 F] + InF₃", "eV": {"r²SCAN+rVV10": 6.65, "HSE06-D3(BJ)": 6.17, "rev-vdW-DF2": 5.54, "RPBE": 3.88, "ωB97M-V": 6.68}, "agreement": "The 4 methods with dispersion agree on the sign, and span 1.14 eV, or 17% of r²SCAN+rVV10's value. RPBE, without dispersion, has the same sign as r²SCAN+rVV10."}, {"quantity": "energy of the whole removal from this site", "definition": "[the starting surface] + Hhfac → [the surface without its In atom and 3 F] + InF₂(hfac) + HF", "eV": {"r²SCAN+rVV10": 5.84, "HSE06-D3(BJ)": 5.38, "rev-vdW-DF2": 4.89, "RPBE": 3.39, "ωB97M-V": 5.86}, "agreement": "The 4 methods with dispersion agree on the sign, and span 0.97 eV, or 17% of r²SCAN+rVV10's value. RPBE, without dispersion, has the same sign as r²SCAN+rVV10."}], "notes": ["In the search for the surface with 1 hfac on its In atom and 1 F fewer, the learned potential met a form 0.24 eV below the given one, in which a ligand was no longer bonded to the reacting atom, and which DFT didn't calculate. That form was passed over, so the state may be metastable.", "With 1 hfac, 1 of the surface's own F has gone to a new site, and that state's energy includes this, on which the methods can differ much."], "states": {"about": "All of these are r²SCAN+rVV10's, unless a key names another method. An atom's number is its place in the cell, and a bonded neighbour is any atom within about 1.3 times the sum of the covalent radii. A slab's gap and edges are those of the whole thin slab at its k-points, surface states and underside included, so they aren't the material's own. Those points omit Γ, so they can overstate even the slab's gap, and serve only to compare states. Where a molecule has no bound empty level, its LUMO is a state of its box. The dipole is the whole cell's, and is positive where its positive end is on top. Numbers differ from state to state. Positions are those of the reacting atom, its ligands and their bonded neighbours, or of the atoms around a vacancy, with the vacuum along +z.", "each": [{"state": "the starting surface", "formula": "In₄₈O₆₆F₁₂", "bonded_neighbours_Å": {"In102": "O85 2.11, O86 2.11, O84 2.11, F122 2.22, F123 2.22, F121 2.22"}, "bonds_that_tie_it_to_the_surface_Å": {"In102": [2.11, 2.11, 2.11, 2.22, 2.22, 2.22]}, "bader_charges_e": {"In102": 2.03}, "gap_eV": {"r²SCAN+rVV10": 1.99, "HSE06-D3(BJ)": 2.96}, "band_edges_from_the_vacuum_eV": {"r²SCAN+rVV10": {"highest_filled": -7.25, "lowest_empty": -5.26}, "HSE06-D3(BJ)": {"highest_filled": -7.94, "lowest_empty": -4.98}}, "dipole_e_Å": 0.04, "positions_Å": "O84 15.99 0.97 12.30; O85 14.33 -1.93 12.30; O86 12.65 0.96 12.30; In102 14.32 0.00 13.16; F121 14.38 1.89 14.32; F122 12.66 -0.89 14.32; F123 15.92 -0.99 14.32"}, {"state": "the surface with 1 hfac on its In atom and 1 F fewer", "formula": "In₄₈C₅HO₆₈F₁₇", "other_starts_relaxed_by_dft_lie_higher_by_eV": [0.15, 0.25, 0.41, 0.43], "bonded_neighbours_Å": {"In102": "O85 2.08, O84 2.10, O86 2.10, O126 2.39, F121 2.19, F122 2.20"}, "bonds_that_tie_it_to_the_surface_Å": {"In102": [2.08, 2.1, 2.1, 2.19, 2.2]}, "ligands'_bonds_to_metal_atoms_Å": ["hfac: O126–In102 2.39, O126–In109 2.38, O138–In109 2.23"], "rise_from_its_starting_place_Å": 0.01, "bader_charges_e": {"In102": 2.01, "O126": -1.25, "O138": -1.22, "sum over the ligands": -0.78}, "gap_eV": {"r²SCAN+rVV10": 2.01, "HSE06-D3(BJ)": 2.98}, "band_edges_from_the_vacuum_eV": {"r²SCAN+rVV10": {"highest_filled": -6.89, "lowest_empty": -4.88}, "HSE06-D3(BJ)": {"highest_filled": -7.59, "lowest_empty": -4.6}}, "dipole_e_Å": 0.41, "positions_Å": "O84 15.96 0.89 12.30; O85 14.33 -1.95 12.28; O86 12.71 1.01 12.36; In102 14.32 -0.07 13.18; In109 16.24 2.79 13.30; F121 12.66 -0.95 14.31; F122 15.92 -1.05 14.35; O126 14.67 1.71 14.73; C127 14.46 1.98 15.97; C128 13.63 0.94 16.73; F129 14.14 -0.28 16.53; F130 12.37 0.95 16.26; F131 13.59 1.17 18.04; C132 14.84 3.12 16.66; C133 15.59 4.17 16.12; C134 15.70 5.48 16.92; F135 14.84 6.37 16.39; F136 15.40 5.33 18.21; F137 16.93 5.99 16.82; O138 16.16 4.23 15.01; H139 14.51 3.21 17.68"}, {"state": "Hhfac", "formula": "C₅H₂O₂F₆", "bonded_neighbours_Å": {"H1": "O14 1.01"}, "bader_charges_e": {"H1": 0.65, "O14": -1.16}}, {"state": "HF", "formula": "HF", "bonded_neighbours_Å": {"H1": "F2 0.92"}, "bader_charges_e": {"H1": 0.72, "F2": -0.72}}, {"state": "the surface without its In atom and 3 F", "formula": "In₄₇O₆₆F₉", "other_starts_relaxed_by_dft_lie_higher_by_eV": [0.38, 0.4, 0.47], "bonded_neighbours_Å": {"O86": "In110 2.06, In61 2.08, In100 2.13", "O85": "In109 2.06, In59 2.08, In101 2.13", "O84": "In108 2.06, In60 2.08, In99 2.13", "F120": "In110 2.12, In101 2.21", "F121": "In109 2.12, In99 2.21", "In110": "O86 2.06, O92 2.15, O89 2.15, O117 2.16, F120 2.12", "In109": "O85 2.06, O91 2.15, O88 2.15, O119 2.16, F121 2.12", "In108": "O84 2.06, O90 2.15, O87 2.15, O118 2.16, F122 2.12"}, "gap_eV": {"r²SCAN+rVV10": 1.71, "HSE06-D3(BJ)": 2.71}, "dipole_e_Å": 0.43, "positions_Å": "O84 16.06 0.93 12.23; O85 14.26 -1.97 12.23; O86 12.65 1.04 12.23; In108 16.14 2.71 13.27; In109 15.75 -2.93 13.27; In110 11.07 0.22 13.27; F120 12.13 -1.15 14.48; F121 16.41 -1.32 14.48"}, {"state": "InF₂(hfac)", "formula": "InC₅HO₂F₈", "bonded_neighbours_Å": {"In1": "F2 1.93, F3 1.93, O16 2.12, O4 2.12"}, "bader_charges_e": {"In1": 2.06, "F2": -0.7, "F3": -0.7, "O4": -1.19, "O16": -1.19}, "homo_lumo_gap_eV": {"r²SCAN+rVV10": 3.54, "HSE06-D3(BJ)": 4.39}, "positions_Å": "In1 7.39 11.06 7.95; F2 6.40 11.48 9.56; F3 6.99 11.73 6.19; O4 9.46 11.29 8.32; C5 10.29 10.34 8.39; C6 11.72 10.84 8.67; F7 11.75 11.53 9.81; F8 12.11 11.65 7.67; F9 12.60 9.84 8.76; C10 10.07 8.97 8.26; C11 8.83 8.40 8.01; C12 8.72 6.87 7.88; F13 7.88 6.40 8.80; F14 9.90 6.26 8.03; F15 8.24 6.56 6.67; O16 7.71 8.98 7.86; H17 10.92 8.31 8.35"}, {"state": "InF₃", "formula": "InF₃", "bonded_neighbours_Å": {"In1": "F4 1.92, F3 1.92, F2 1.92"}, "bader_charges_e": {"In1": 2.05, "F4": -0.68}}]}, "run_times": ["r²SCAN+rVV10 relaxation in our DFT code, with the learned potential PET-MAD choosing the steps, 14 runs (122 to 139 atoms): 87 to 707 s each on 16 vCPUs (AMD EPYC, AMD EPYC 9755, Intel Xeon).", "r²SCAN+rVV10 single point in our DFT code, with a search for lower electronic states, 14 runs (122 to 139 atoms): 194 to 657 s each on 16 vCPUs (AMD EPYC, AMD EPYC 9755).", "search for low forms with the learned potential PET-MAD and D3(BJ), 5 runs (122 to 139 atoms): 2,041 to 3,901 s each on 16 vCPUs (AMD EPYC, Intel Xeon).", "search for low forms with the learned potential PET-MAD and D3(BJ) (126 atoms): 1,986 s on 32 vCPUs (AMD EPYC).", "rev-vdW-DF2 single point in our DFT code, with a search for lower electronic states, 4 runs (122 to 139 atoms): 163 to 441 s each on 16 vCPUs (AMD EPYC, AMD EPYC 9755).", "RPBE single point in our DFT code, with a search for lower electronic states, 4 runs (122 to 139 atoms): 143 to 425 s each on 16 vCPUs (AMD EPYC, AMD EPYC 9755).", "HSE06-D3(BJ) single point in our DFT code, with a search for lower electronic states, 2 runs (122 to 126 atoms): 30 to 31 s each on one H200.", "ωB97M-V single point in our DFT code, with a search for lower electronic states, 2 runs (122 to 126 atoms): 99 to 112 s each on one H200.", "HSE06-D3(BJ) single point in our DFT code, with a search for lower electronic states, 2 runs (122 to 139 atoms): 34 to 44 s each on one H100.", "ωB97M-V single point in our DFT code, with a search for lower electronic states, 2 runs (122 to 139 atoms): 114 to 143 s each on one H100.", "search for a molecule's low forms with the learned potential OrbMol-v2, 4 runs (2 to 17 atoms): 16 to 128 s each on 8 vCPUs (AMD EPYC).", "r²SCAN+rVV10 relaxation of a molecule in our DFT code, with the learned potential OrbMol-v2 choosing the steps, 4 runs (2 to 17 atoms): 12 to 27 s each on 16 vCPUs (AMD EPYC).", "r²SCAN+rVV10 single point of a molecule in our DFT code, with a search for lower electronic states, 2 runs (15 to 17 atoms): 29 to 51 s each on 16 vCPUs (AMD EPYC).", "rev-vdW-DF2 single point of a molecule in our DFT code, with a search for lower electronic states, 2 runs (15 to 17 atoms): 20 to 25 s each on 16 vCPUs (AMD EPYC).", "RPBE single point of a molecule in our DFT code, with a search for lower electronic states, 2 runs (15 to 17 atoms): 13 to 15 s each on 16 vCPUs (AMD EPYC).", "HSE06-D3(BJ) single point of a molecule in our DFT code, with a search for lower electronic states (15 atoms): 19 s on one H200.", "ωB97M-V single point of a molecule in our DFT code, with a search for lower electronic states, 2 runs (15 to 17 atoms): 22 to 23 s each on one H200.", "r²SCAN+rVV10 single point of a molecule in our DFT code, with a search for lower electronic states, 2 runs (2 to 4 atoms): 32 to 34 s each on 8 vCPUs (AMD EPYC).", "rev-vdW-DF2 single point of a molecule in our DFT code, with a search for lower electronic states, 2 runs (2 to 4 atoms): 18 to 21 s each on 8 vCPUs (AMD EPYC).", "RPBE single point of a molecule in our DFT code, with a search for lower electronic states, 2 runs (2 to 4 atoms): 9 to 11 s each on 8 vCPUs (AMD EPYC).", "HSE06-D3(BJ) single point of a molecule in our DFT code, with a search for lower electronic states, 2 runs (2 to 4 atoms): 19 to 23 s each on 8 vCPUs (AMD EPYC).", "ωB97M-V single point of a molecule in our DFT code, with a search for lower electronic states, 2 runs (2 to 4 atoms): 58 to 66 s each on 8 vCPUs (AMD EPYC).", "HSE06-D3(BJ) single point of a molecule in our DFT code, with a search for lower electronic states (17 atoms): 11 s on one H100."]}